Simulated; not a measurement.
{"formula": "PtRu2(NH3)10Cl10", "space_group": "C2/m", "property": "electric field gradients and quadrupole couplings", "method": {"name": "r²SCAN+rVV10", "program": "dft", "known_error": "In our tests on 74 crystals, none a known magnet or with a U, 83 quadrupole couplings lay typically 10% from the measured ones, but small ones can be far off, and in four salts with nearly degenerate d orbitals Fe's Mössbauer splittings were mostly 1.6 to 3 times too large."}, "notes": ["The gradients are for atoms at rest. Vzz is the tensor's principal value of largest size. A coupling is the size of eQVzz/h, for the isotope's tabulated quadrupole moment Q (Stone, IAEA, INDC(NDS)-0833, 2021). A site's number counts its element's sites in the structure's order.", "Spin–orbit coupling is left out, which can move the gradients at and beside Pt. In our tests it moved some heavy elements' by next to nothing, and Bi's in Bi₂Se₃ by over half.", "The gradients are those of the magnetic state, whose order, uneven filling of the orbitals or slight distortion can give a site a gradient or an asymmetry that the structure's symmetry forbids. Where it makes a site's atoms differ, the largest is given. An NQR line leaves out the hyperfine field of that order, which would split it.", "Our tests had no ²H, and no ¹⁴N in a molecule. Where water or a CH₃, NH₃ or NH₄ group turns, a measured coupling is an average, and can be far smaller.", "The remaining notes are on the crystal's structure and ground state.", "Without a U, the gap in r²SCAN+rVV10 of a compound with moments on an open d shell can be several times too narrow.", "The magnetic orders were compared without spin–orbit coupling, which is strong on Ru, and can change which is lowest.", "r²SCAN+rVV10 can choose the wrong magnetic order, or give one to a crystal that really has none."], "caution": "The crystal's structure or ground state is in some doubt; see the notes after the results.", "values": {"sites": {"Pt": {"Vzz_1e21_V_per_m2": null}, "Ru": {"Vzz_1e21_V_per_m2": -23.0, "asymmetry": 0.33, "isotope": "101Ru", "quadrupole_coupling_size_MHz": 256, "highest_NQR_line_MHz": 75.0}, "N1": {"Vzz_1e21_V_per_m2": -3.48, "asymmetry": 0.24, "isotope": "14N", "quadrupole_coupling_size_MHz": 1.72, "highest_NQR_line_MHz": 1.39}, "N2": {"Vzz_1e21_V_per_m2": -3.67, "asymmetry": 0.18, "isotope": "14N", "quadrupole_coupling_size_MHz": 1.81, "highest_NQR_line_MHz": 1.44}, "N3": {"Vzz_1e21_V_per_m2": -3.71, "asymmetry": 0.07, "isotope": "14N", "quadrupole_coupling_size_MHz": 1.84, "highest_NQR_line_MHz": 1.41}, "H1": {"Vzz_1e21_V_per_m2": 2.91, "asymmetry": 0.07, "isotope": "2H", "quadrupole_coupling_size_MHz": 0.201, "highest_NQR_line_MHz": 0.155}, "H2": {"Vzz_1e21_V_per_m2": 3.34, "asymmetry": 0.06, "isotope": "2H", "quadrupole_coupling_size_MHz": 0.231, "highest_NQR_line_MHz": 0.176}, "H3": {"Vzz_1e21_V_per_m2": 3.4, "asymmetry": 0.05, "isotope": "2H", "quadrupole_coupling_size_MHz": 0.235, "highest_NQR_line_MHz": 0.179}, "H4": {"Vzz_1e21_V_per_m2": 3.2, "asymmetry": 0.06, "isotope": "2H", "quadrupole_coupling_size_MHz": 0.221, "highest_NQR_line_MHz": 0.169}, "H5": {"Vzz_1e21_V_per_m2": 3.24, "asymmetry": 0.06, "isotope": "2H", "quadrupole_coupling_size_MHz": 0.224, "highest_NQR_line_MHz": 0.171}, "H6": {"Vzz_1e21_V_per_m2": 3.35, "asymmetry": 0.05, "isotope": "2H", "quadrupole_coupling_size_MHz": 0.231, "highest_NQR_line_MHz": 0.177}, "H7": {"Vzz_1e21_V_per_m2": 3.35, "asymmetry": 0.05, "isotope": "2H", "quadrupole_coupling_size_MHz": 0.231, "highest_NQR_line_MHz": 0.177}, "H8": {"Vzz_1e21_V_per_m2": 3.29, "asymmetry": 0.05, "isotope": "2H", "quadrupole_coupling_size_MHz": 0.227, "highest_NQR_line_MHz": 0.173}, "Cl1": {"Vzz_1e21_V_per_m2": 25.8, "asymmetry": 0.14, "Vzz_axis": "along b (towards a neighbouring Pt)", "isotope": "35Cl", "quadrupole_coupling_size_MHz": 50.9, "highest_NQR_line_MHz": 25.5}, "Cl2": {"Vzz_1e21_V_per_m2": 26.2, "asymmetry": 0.04, "Vzz_axis": "along c (towards a neighbouring Pt)", "isotope": "35Cl", "quadrupole_coupling_size_MHz": 51.7, "highest_NQR_line_MHz": 25.8}, "Cl3": {"Vzz_1e21_V_per_m2": 12.1, "asymmetry": 0.62, "Vzz_axis": "towards a neighbouring Ru", "isotope": "35Cl", "quadrupole_coupling_size_MHz": 23.9, "highest_NQR_line_MHz": 12.7}, "Cl4": {"Vzz_1e21_V_per_m2": 28.5, "asymmetry": 0.06, "Vzz_axis": "towards a neighbouring Pt", "isotope": "35Cl", "quadrupole_coupling_size_MHz": 56.3, "highest_NQR_line_MHz": 28.2}, "Cl5": {"Vzz_1e21_V_per_m2": 1.34, "asymmetry": 0.7, "Vzz_axis": "at 29° to the line to its nearest atom, an H", "isotope": "35Cl", "quadrupole_coupling_size_MHz": 2.65, "highest_NQR_line_MHz": 1.43}}}, "structure": {"cell": {"a": 11.037, "b": 7.915, "c": 13.287, "beta": 99.38}, "sites": [["Pt", "2a", 0, 0, 0], ["Ru", "4i", 0.3265, 0, 0.6985], ["N", "4i", 0.5019, 0, 0.7873], ["N", "8j", 0.1135, 0.3088, 0.394], ["N", "8j", 0.2348, 0.3122, 0.2084], ["H", "4i", 0.4339, 0, 0.2611], ["H", "8j", 0.0186, 0.3973, 0.8339], ["H", "8j", 0.0216, 0.2829, 0.38], ["H", "8j", 0.1325, 0.344, 0.4691], ["H", "8j", 0.1584, 0.1968, 0.3888], ["H", "8j", 0.182, 0.2964, 0.1385], ["H", "8j", 0.18, 0.1556, 0.8057], ["H", "8j", 0.2577, 0.3031, 0.7567], ["Cl", "4g", 0, 0.2929, 0], ["Cl", "4i", 0.0102, 0, 0.1775], ["Cl", "4i", 0.1318, 0, 0.5983], ["Cl", "4i", 0.2144, 0, 0.0208], ["Cl", "4i", 0.3197, 0, 0.3776]], "relaxed_in": "r²SCAN+rVV10", "starting_structure": "a calculated one from the Materials Cloud three-dimensional crystals database, as copied in the data set Massive Atomic Diversity"}, "ground_state": {"method": "r²SCAN+rVV10", "program": "dft", "energy_above_hull_meV_per_atom": 46, "magnetic_order": "ferromagnetic", "kind_of_order_is_decided_in_this_method": false}, "notes_on_the_results": {"notes": ["In 10²¹ V/m², Vzz comes out as −6.19 (asymmetry 0.55) at Pt. That isn't given as a value, since it's what is left of large parts that cancel, on which our codes have disagreed.", "By Löwdin's projections, Cl1's p orbital along the axis of Vzz holds 1.53 electrons, and the two across it 1.94 each on average; Cl2's p orbital along the axis of Vzz holds 1.53 electrons, and the two across it 1.95 each on average; Cl4's p orbital along the axis of Vzz holds 1.51 electrons, and the two across it 1.97 each on average. These counts move charge from anions to cations, so they compare only between sites with like neighbours, and to about 0.03 electron. In our tests such counts followed large changes of a gradient, but not always those of about 10%.", "The remaining notes are on the crystal's structure and ground state.", "The magnetic order is undecided, since the lowest states are too close to rank with confidence.", "The gap depends on the order: in r²SCAN+rVV10 and on the same k-points, another state, with opposed spins and no net moment, has a gap that is 0.05 eV wider."]}, "run_times": {"this_property": ["r²SCAN+rVV10 single point with electric field gradients (53 atoms, 72 k-points, spin-polarised): 94 s on 16 vCPUs (Intel Xeon).", "r²SCAN+rVV10 single point (53 atoms, 72 k-points, spin-polarised): 88 s on 16 vCPUs (Intel Xeon).", "Together these used 49 vCPU-minutes."]}}